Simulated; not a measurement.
{"formula": "BaMg6Ag4", "space_group": "P-6m2", "property": "surface energy and work function", "of": {"face": "(1 1 -2 0)", "termination": "Mg2Ag, with BaMg2Ag2 at 1.53 Å beneath it as cut"}, "method": {"name": "r²SCAN on a slab", "program": "dft", "known_error": "In our r²SCAN tests, work functions were 0.2 eV too low on average and up to 0.7 (37 faces of 16 crystals), and five elements' mean surface energies within 21% of measurement; compounds' are untested."}, "notes": ["The surface stress is rough: in our test on one face of a metal, it went from 0.8 to 1.9 N/m with the mesh and the thickness.", "The cut breaks 12.7 Ba–Mg (3.64 to 4.00 Å), 12.7 Mg–Mg (3.33 Å), 9.5 Mg–Ag (2.75 to 2.85 Å) and 6.3 Ba–Ag (3.68 Å) bonds per nm², for the two new faces together.", "The slab is bare and stoichiometric. A learned potential (PET-OMat) chose its cut and starting positions, from which r²SCAN relaxed it. A reconstruction may have been missed, and no other thickness was tried."], "structure": {"cell": {"a": 7.949, "c": 4.58}, "sites": [["Ba", "1a", 0, 0, 0], ["Mg", "3j", 0.5332, 0.4668, 0], ["Mg", "3k", 0.2053, 0.7947, 0.5], ["Ag", "1c", "1/3", "2/3", 0], ["Ag", "3k", 0.7912, 0.2088, 0.5]], "relaxed_in": "r²SCAN", "starting_structure": "a calculated one from the Alexandria database", "slab": {"atoms": 33, "thickness_A": 11.9, "surface_cell": {"a": 4.58, "b": 13.77, "gamma": 90.0}}}, "values": {"surface_energy_J_per_m2": 0.74, "work_function_eV": 3.39, "tensile_surface_stress_averaged_over_directions_N_per_m": 0.6, "outer_atoms_move_out_from_slab_middle_A": {"Ag": -0.16, "Mg": {"least": -0.15, "greatest": 0.01}}}, "ground_state": {"method": "r²SCAN", "program": "dft", "energy_above_hull_meV_per_atom": 31, "magnetic_order": "none"}, "run_times": {"this_property": ["The learned potential PET-OMat, first guess at the structure, which DFT may not use (11 atoms): 9 s on 4 vCPUs (AMD EPYC).", "The learned potential PET-OMat, screening and relaxations of candidate slabs, 3 runs (at most 112 atoms): from 34 s (1 face) to 4.5 min (11 faces) on 16 vCPUs (AMD EPYC), summing to 6.0 min.", "r²SCAN relaxation in a fixed cell, 4 runs (cell with vacuum, 4 steps): from 22 s (22 atoms, 40 k-points) to 46 s (33 atoms, 24 k-points) on 16 vCPUs (AMD EPYC), summing to 2.2 min.", "r²SCAN single point, 5 runs: from 63 s (22 atoms, 84 k-points, cell with vacuum) to 3.2 min (33 atoms, 48 k-points, cell with vacuum) on 16 vCPUs, summing to 8.3 min.", "r²SCAN single point, 3 runs (11 atoms): from 31 s (735 k-points) to 1.8 min (840 k-points) on 4 vCPUs (AMD EPYC), summing to 4.1 min.", "Together these used 4.7 vCPU-hours.", "These runs were for 4 cuts of its faces together."]}}